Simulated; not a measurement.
{"film": "amorphous In–Ga–Zn oxide (In:Ga:Zn = 1:4:1)", "defect": "one added H", "method": "Plane-wave PAW DFT in VASP 6.6.1, with the potentials In_d, Ga_d_GW, Zn, O and H, at 450 eV, in a periodic amorphous cell of about 72 metal atoms, made self-consistent at the one k-point (¼, ¼, ¼). Each run begins with a rough one in PBEsol, which in a charged cell gives a BRMIX warning, as it starts from neutral atoms. Every run is a single point at a structure that r²SCAN relaxed in our DFT code, in a cell that a learned potential had quenched. A defect's structure is a minimum from a search about one site. It needn't be the lowest there, nor its charge the stable one. The cell has one defect for about 100 O, and a uniform background cancels any charge. Its O are matched to the perfect film's by the least movement, which also names any vacant site, and a distance from the defect is from the nearest of that site and its H. r²SCAN and LAK are meta-GGAs, and HSE06 is a screened hybrid. A quadrupole coupling, as NMR sees it, is C_Q = eQV_zz/h, where V_zz is the largest principal value in size of the electric field gradient at the nucleus, with the atoms at rest and no spin. η is that tensor's asymmetry, from 0 to 1, and near 1 the sign of C_Q means little. Q is 2.85783 for ²H, −25.58 for ¹⁷O, 772 for ¹¹⁵In, 107 for ⁷¹Ga and 122 for ⁶⁷Zn, in mb (Pyykkö, Mol. Phys. 116, 1328, 2018), the last good to 8%. The cores are frozen, so their polarisation is left out. The atoms described are any H, any hydroxyl's O, the nearest metal to any H on metal and, where electrons are trapped, the nearby metal or pair of metals whose spheres gain most s electrons in r²SCAN. Beside an H, those must also match the metals that hold the electrons in our DFT code. If that leaves no O or no metal, the most changed one is added, which is that within 4 Å whose 1s level the defect moves most, up or down. In, Ga and Zn count as bonded to O within 2.65, 2.35 and 2.5 Å, and to H within 2.45, 2.2 and 2.25, and H to O within 1.3.", "film's_making": "The film is modelled by 8 cubic, periodic and stoichiometric cells of 174 atoms, with no surface and no hydrogen of their own. A learned potential cooled each from a melt, at 10 K/ps from 1,900 to 700 K, at no pressure. r²SCAN relaxed the cells to zero pressure, though a cube keeps a shear stress of about 1 GPa, and aged them: it put a vacancy (neutral, and +2) or a proton at each O, or a hydride beside each metal atom, relaxed, undid that and relaxed again, and kept any form that was over 0.04 eV lower with no O–O or metal–metal bond. A wider search can still find lower ones. A sputtered or ALD film isn't made so, and its structure may differ.", "known_errors": "Against PySCF's r²SCAN with all electrons in 11 small molecules, the gradients at In, Ga and Zn were on average 10 to 12% too small with the usual potentials, and 2 to 4% with semicore ones, which free the next s and p shells. With either they were about 4% too small at O, and 3% too large at H. In four cells of amorphous InGaZnO₄, semicore potentials raised In's by 10%, Ga's by 9% and Zn's by 4%. No value here is corrected for that. In five defects' cells with the usual potentials, a cutoff of 600 eV or four k-points moved an element's in r²SCAN by under 1% on average. No larger cell was tried, and no second code has repeated a film.", "lab_check": "Against seven measured couplings of Zn, Ga and O in crystalline oxides and hydroxides, r²SCAN's median miss was 20%, which misses our bar of 15%, LAK's 20% and HSE06's 18%. r²SCAN's were 20 to 26% too small at three Ga, 43% at the one Zn, and up to 17% too large at three O. With semicore potentials, which we tried afterwards, its median miss was 18%. We found none at In or H, or in a film.", "series": "Quadrupole couplings: added H atoms in amorphous In–Ga–Zn oxide (In:Ga:Zn = 1:4:1)", "cell": {"name": "cell 1, site 108", "atoms_with_no_defect": "In12 Ga48 Zn12 O102", "side_Å": 12.91, "film's_density_g/cm³": 5.53}, "charge": "−1", "hydrogen_is": "a hydroxyl", "atoms_within_4_Å_of_the_defect_or_described_below,_by_their_numbers_in_this_cell,_xyz_in_Å": "H 174: 0.00 0.00 0.00; O 159: -0.81 -0.11 -0.55; O 139: 1.11 0.77 1.00; Ga 43: -0.40 1.44 1.90; Ga 38: -0.80 -1.75 -1.55; In 11: 2.17 1.05 -0.96; O 166: 0.54 -2.54 -0.31; Ga 24: -2.11 1.44 -0.79; O 122: -1.30 2.42 0.59; O 127: -1.36 0.03 2.52; In 5: -2.43 -1.19 1.10; Ga 21: 2.29 -0.03 2.22; O 143: 0.91 2.72 -1.75; O 108: -3.39 0.30 -0.11; O 128: 1.40 -1.52 2.75; O 157: -2.02 -2.77 -0.53; O 114: 0.29 -1.81 -2.99; O 98: -1.20 -2.57 2.07; O 106: -2.47 -0.87 -2.51; Ga 33: -0.36 -1.35 3.40; O 83: -1.78 2.04 -2.49; Ga 48: -0.49 -3.66 0.76; Ga 51: -0.10 2.16 -3.25; In 0: 1.86 -0.27 -3.43; O 72: 3.71 -0.55 1.15; In 6: 0.15 3.93 -0.08; Ga 14: 2.23 -3.22 -0.63", "about_this_form": ["Its H is bonded as at charge +1, and metals nearby trap the two further electrons. Except in Ga-rich films with no In, such forms nearly always lie over their site's form at +1 in HSE06, even with the Fermi level at the conduction edge.", "The film doesn't go back once this defect is undone, so its changes include a lasting rearrangement."], "nuclei": [{"nucleus": "²H of atom 174", "is": "a hydroxyl's H", "neighbours_(and_how_many_O_each_metal_has)": "nearest O at 0.991 and 1.68 Å; its O has Ga at 1.92 Å (5 O), Ga at 2.04 Å (5 O), In at 2.55 Å (6 O)", "C_Q_MHz": {"r²SCAN": 0.207, "LAK": 0.204, "HSE06": 0.208}, "η": {"r²SCAN": 0.06, "LAK": 0.06, "HSE06": 0.06}}, {"nucleus": "¹⁷O of atom 159", "is": "a hydroxyl's O", "neighbours_(and_how_many_O_each_metal_has)": "Ga at 1.92 Å (5 O), Ga at 2.04 Å (5 O), In at 2.55 Å (6 O); H at 0.991 Å", "from_the_defect_Å": 0.99, "in_the_perfect_film": "Ga at 1.84 Å (4 O), Ga at 1.93 Å (5 O), In at 2.46 Å (5 O)", "moved_from_there_Å": 0.35, "in_the_perfect_film_in_r²SCAN": {"C_Q_MHz": -3.48, "η": 0.62}, "C_Q_MHz": {"r²SCAN": 4.54, "LAK": -4.78, "HSE06": 4.65}, "η": {"r²SCAN": 0.99, "LAK": 0.89, "HSE06": 0.97}}, {"nucleus": "¹¹⁵In of atom 11", "is": "a metal with a share of the trapped electrons", "neighbours": "O at 2.13, 2.24 and 2.24 Å; nearest metal In at 2.82 Å", "from_the_defect_Å": 2.6, "in_the_perfect_film": "O at 2.05, 2.06, 2.07, 2.21 and 2.46 Å; nearest metal Ga at 3.18 Å", "moved_from_there_Å": 0.71, "s_electrons_gained_in_r²SCAN": 0.22, "in_the_perfect_film_in_r²SCAN": {"C_Q_MHz": 197, "η": 0.56}, "C_Q_MHz": {"r²SCAN": -353, "LAK": -363, "HSE06": -371}, "η": {"r²SCAN": 0.36, "LAK": 0.35, "HSE06": 0.36}}, {"nucleus": "¹¹⁵In of atom 0", "is": "a metal with a share of the trapped electrons", "neighbours": "O at 2.09, 2.14, 2.24, 2.31 and 2.59 Å; nearest metal In at 2.82 Å", "from_the_defect_Å": 3.92, "in_the_perfect_film": "O at 2.10, 2.13, 2.17, 2.21, 2.21 and 2.34 Å; nearest metal Zn at 3.06 Å", "moved_from_there_Å": 0.31, "s_electrons_gained_in_r²SCAN": 0.07, "in_the_perfect_film_in_r²SCAN": {"C_Q_MHz": -197, "η": 0.53}, "C_Q_MHz": {"r²SCAN": 171, "LAK": 175, "HSE06": 182}, "η": {"r²SCAN": 0.93, "LAK": 0.86, "HSE06": 0.91}}], "other_atoms_within_4_Å": {"columns": "the atom (and its neighbours), its distance from the defect in Å, C_Q in MHz in the perfect film in r²SCAN, the same here in r²SCAN, LAK and HSE06, and η here in r²SCAN", "rows": ["O 139 (InGa2) 1.68 6.41 5.42 5.10 5.61 0.17", "Ga 43 (4 O) 2.42 13.4 11.3 11.3 11.7 0.46", "Ga 38 (5 O, was 4 O) 2.47 -17.3 -26.0 -26.3 -27.2 0.22", "O 166 (Ga3, was In2Ga) 2.61 5.91 5.30 4.96 5.51 0.19", "Ga 24 (5 O) 2.67 -15.2 24.2 24.7 25.1 0.84", "O 122 (InGa2Zn) 2.81 -3.56 3.31 3.10 3.46 0.95", "O 127 (InGa2) 2.86 4.06 4.33 4.07 4.48 0.44", "In 5 (6 O, was 5 O) 2.92 -224 190 188 198 0.79", "Ga 21 (4 O) 3.19 -12.6 10.1 10.1 10.4 0.68", "O 143 (In2GaZn, was In2Ga) 3.36 5.09 2.87 -2.61 3.06 0.93", "O 108 (InGa2) 3.40 3.84 3.74 3.51 3.84 0.32", "O 128 (Ga2Zn, was Ga3Zn) 3.44 -2.57 5.33 5.02 5.48 0.52", "O 157 (In2Ga2) 3.47 2.39 2.80 2.73 2.87 0.45", "O 114 (In2Ga, was In2GaZn) 3.50 -3.82 6.12 5.75 6.33 0.38", "O 98 (InGa2Zn, was InGa2) 3.51 4.45 3.45 3.18 3.64 0.47", "O 106 (Ga3) 3.63 4.94 5.04 4.75 5.18 0.26", "Ga 33 (5 O) 3.68 -13.4 11.7 11.6 11.9 0.13", "O 83 (InGa2) 3.68 4.90 5.34 4.99 5.56 0.63", "Ga 48 (5 O) 3.78 -24.2 18.5 18.8 19.2 0.72", "Ga 51 (4 O) 3.90 18.4 21.7 21.6 22.2 0.48", "O 72 (Ga3, was Ga3Zn) 3.92 -4.29 4.15 3.84 4.35 0.58", "In 6 (5 O) 3.93 -241 217 214 228 0.34", "Ga 14 (4 O) 3.97 11.5 16.3 16.1 16.7 0.73"]}, "run_times": ["r²SCAN ground state, with core levels and field gradients, in VASP, 2 runs (174 to 175 atoms): 453 to 845 s each on 16 vCPUs (AMD EPYC, Intel Xeon).", "LAK ground state, with core levels and field gradients, in VASP (175 atoms): 1,254 s on 16 vCPUs (Intel Xeon).", "HSE06 ground state, with core levels and field gradients, in VASP (175 atoms): 2,921 s on 16 vCPUs (AMD EPYC)."]}